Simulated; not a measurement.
{"fragment": "MoO", "formula": "MoO", "face": "Mo(111)", "about": "Part of a network of reactions for the thermal atomic layer deposition of Mo on itself. The slab was cut from the crystal at rev-vdW-DF2's lattice (a = 3.149 Å), and is 9.7 Å thick, with its lowest 50% of atoms held. In rev-vdW-DF2 its surface energy is 8% above that of the lowest face that was tried, (110). In rev-vdW-DF2's tests of this slab with Cl, CO and an adatom, a finer k-mesh than the energies' moved an energy of adsorption by up to 0.03 eV (1.5%), a wider cell (where the site was the same) by 0.010 eV (0.6%), and more held layers by 0.06 eV (3.7%), where the percentages are of those energies' mean size.", "method": "Plane-wave PAW DFT. rev-vdW-DF2 made the structures and vibrations, from starts that learned potentials proposed, and r²SCAN+rVV10, optB88-vdW and RPBE are single points on those structures. optB88-vdW is close kin to rev-vdW-DF2, so their agreement shows little, and RPBE has no dispersion, so it binds large fragments too weakly. A star marks what is adsorbed. Each fragment is alone in its cell on a clean face, where a film that grows is crowded and rough. Energies are electronic, with no zero-point energy unless they say so. The slab is Mo84, with its lowest 42 atoms held, in a cell of 1.20 nm² by 25 Å, with a dipole correction. Its k-mesh is 2×2 shifted for structures and 3×3 shifted for energies, which are extrapolated from a Gaussian smearing of 0.2 eV. Each energy had a search for lower electronic states. rev-vdW-DF2's also tested for a magnet, and the other methods have spin only where it found one. Free molecules and solids were relaxed in rev-vdW-DF2 too, in cells and meshes of their own, and each method has one cutoff for them and the slab. Atoms count as bonded within 1.22 times the sum of their covalent radii plus 0.1 Å, and hollows of different stacking aren't told apart. Wavenumbers are with the slab held still, so by the reduced mass the stretch of a bond to one of its atoms is too low, by up to about half where that atom is much the lighter.", "search": "The learned potential PET-MAD relaxed 40 starts, which were made by docking it at random sites. It then tried 16 changes to the lowest. Another learned potential relaxed 48 more starts. DFT relaxed 2 of the proposed structures.", "known_errors": ["Against 9 binding energies of H, O and small molecules on Ru, Rh and Ir, derived from measurements, the mean absolute error was 0.33 eV (29% of the mean size) in rev-vdW-DF2, 0.49 (43%) in r²SCAN+rVV10, 0.33 (29%) in optB88-vdW and 0.29 (25%) in RPBE. In rev-vdW-DF2, all of them were too strong. RPBE's error is mostly that of NH₃ and two alkanes, which it binds too weakly or not at all. In rev-vdW-DF2, 7 differences between them of over 0.2 eV (0.61 on average) were 25% off, and 100% had the right sign. So rev-vdW-DF2 missed our pass mark (0.2 eV and 25%, with differences under 50% off and 85% right in sign). Trends between faces are barely tested. No measured case had a halogen, a precursor or a large ligand, or was on Mo or a compound.", "In all 26 whole reactions that were checked against tabulated enthalpies (of metal halides, carbonyls and RuO₄), all four methods put the way from the gaseous precursor to the film too far uphill, by a mean 1.6 to 1.9 eV a molecule (47% to 57% of the mean size). Their spread doesn't show this error, and how it's shared among the steps is unknown.", "A random 75 early fragments were searched again, about three times as hard and from another seed. In rev-vdW-DF2 that found a state over 0.1 eV lower (3% of a mean formation energy) in 6 of them, by at most 0.8 eV. The larger ones among them had had about 50 to 65 starts on PET-MAD, where later ones have 112."], "first_starts_that_became_something_else_on_PET-MAD": {"Mo* + O*": 2}, "formation_energy_eV": {"reaction": "Mo(solid) + H2O(g) → MoO* + H2(g)", "rev-vdW-DF2": -1.32, "r²SCAN+rVV10": -1.36, "optB88-vdW": -1.41, "RPBE": -1.12, "range": "0.29 eV, 22% of their mean size (0.09 eV without RPBE)", "signs": "agree"}, "in_rev-vdW-DF2": {"bonded": "Mo to 7 Mo; O to 1 Mo", "bonds_to_the_slab_Å": {"Mo1–Mo(s)": [2.49, 2.67, 2.68, 2.7, 3.04, 3.04, 3.08], "O2–Mo(s)": [1.93]}, "own_bonds_Å": {"Mo1–O2": 1.94}, "bader_charge_e": -0.62, "bader_charges_e": {"Mo1": 0.4, "O2": -1.01}, "work_function_eV": {"clean": 4.27, "with_it": 4.56}, "d_band_centre_of_the_bonded_atoms_when_clean_eV": -0.17, "largest_move_of_a_slab_atom_Å": 0.17, "wavenumbers_cm-1": "109 140 171 195 364 613", "poses_and_their_eV_above_it_on_the_structures_mesh": [["Mo to 7 Mo; O to 1 Mo", 0.0], ["Mo to 7 Mo; O to 2 Mo", 0.24]], "structure_Å": "Mo1 0.00 0.00 0.92; O2 1.66 -0.33 1.87; Mo(s) 0.01 0.00 -1.57; Mo(s) 1.68 1.95 -0.70; Mo(s) -2.58 0.50 -0.69; Mo(s) 0.83 -2.44 -0.70; Mo(s) -1.71 -1.88 0.08; Mo(s) -0.89 2.38 0.07; Mo(s) 2.55 -0.48 0.17"}, "run_times": ["a search for a fragment's poses with the learned potential PET-MAD (86 atoms): 125 s on 16 vCPUs (Intel Xeon).", "relaxations with a learned potential, and not DFT (86 atoms): 5 s on one shared H100.", "rev-vdW-DF2 relaxation of a slab, 3 runs (84 to 86 atoms): 71 to 336 s each on 16 vCPUs (AMD EPYC, Intel Xeon).", "rev-vdW-DF2 single point on a slab, with a search for lower electronic states, 3 runs (84 to 86 atoms): 55 to 1,561 s each on 16 vCPUs (AMD EPYC, Intel Xeon).", "r²SCAN+rVV10 single point on a slab, with a search for lower electronic states, 2 runs (84 to 86 atoms): 183 to 211 s each on 16 vCPUs (AMD EPYC).", "optB88-vdW single point on a slab, with a search for lower electronic states, 2 runs (84 to 86 atoms): 81 to 87 s each on 16 vCPUs (AMD EPYC, Intel Xeon).", "RPBE single point on a slab, with a search for lower electronic states, 2 runs (84 to 86 atoms): 162 to 168 s each on 16 vCPUs (Intel Xeon).", "rev-vdW-DF2 force constants of an adsorbate by finite differences in the DFT code (86 atoms): 765 s on 16 vCPUs (Intel Xeon)."]}